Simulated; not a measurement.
{"formula": "NH4MnPO4·H2O", "space_group": "Pmn2_1", "property": "refractive index and optical absorption", "method": {"name": "r²SCAN+U+rVV10 by independent particles, moved to HSE06's gap, without excitons, local fields, phonons or spin–orbit coupling", "program": "dft", "known_error": "We have no test on magnets, and in our tests on 54 other crystals with direct gaps over 1.2 eV, it missed the refractive index measured below the gap by 3% on average."}, "notes": ["In a magnet one shift for all transitions is crude, and those within an ion's own shell, which colour many such crystals, are missing. Local fields would lower the index and the absorption most for light polarised perpendicular to its layers. In our tests on four layered semiconductors, that index less the one within the layers was 0.2 to 0.6 too high, so a large birefringence may be half the real one, and a small one many times too small or of the wrong sign.", "The onsets share the error of HSE06's gap. We have no test on such salts of divalent manganese, and in our tests on ten ionic halides without moments, to which it gave 4 to 6 eV, HSE06 was 1.1 to 2.6 eV narrower than the measured band gap.", "The remaining notes are on the crystal's structure and ground state.", "In our tests on oxides of divalent Mn or Ni, the gap in r²SCAN with a U was mostly too narrow, by up to 1.8 eV.", "r²SCAN+U+rVV10 can choose the wrong magnetic order, or give one to a crystal that really has none."], "values": {"refractive_index_at_long_wavelengths": 1.6, "electronic_permittivity": 2.57, "refractive_index_at_589_nm": 1.62, "refractive_index_at_589_nm_by_polarisation": {"along a": 1.62, "along b": 1.6, "along c": 1.63}, "birefringence_at_long_wavelengths": 0.025, "birefringence_at_589_nm": 0.026, "abbe_number": 69, "onset_of_direct_absorption_at_1_per_μm_eV": 6.33, "onset_above_band_gap_eV": 1.39, "onset_of_direct_absorption_at_10_per_μm_eV": 7.71, "direct_absorption_at_589_nm_per_μm": 0, "efficiency_of_an_ideal_solar_cell_0.5_μm_thick_by_direct_absorption_percent": 0.0}, "structure": {"cell": {"a": 5.701, "b": 8.806, "c": 4.826}, "sites": [["N", "2a", 0, 0.0271, 0], ["H", "2a", 0, 0.9576, 0.1754], ["H", "2a", 0, 0.9623, 0.8184], ["H", "4b", 0.1358, 0.3013, 0.566], ["H", "4b", 0.1487, 0.0929, 1.004], ["Mn", "2a", 0, 0.4753, 0.1212], ["P", "2a", 0, 0.7005, 0.5533], ["O", "2a", 0, 0.2885, 0.4448], ["O", "2a", 0, 0.6689, 0.8628], ["O", "2a", 0, 0.8728, 0.501], ["O", "4b", 0.2164, 0.6263, 0.4087]], "relaxed_in": "r²SCAN+U+rVV10 (U = 1.7 eV on Mn)", "starting_structure": "a measured one, of the deuterated compound, from the Crystallography Open Database"}, "ground_state": {"method": "r²SCAN+U+rVV10", "program": "dft", "energy_above_hull_meV_per_atom": 0, "magnetic_order": "antiferromagnetic"}, "notes_on_the_results": {"notes": ["Every transition is moved up by 1.15 eV, which makes the least direct gap 4.99 eV, as in HSE06. The band gap in HSE06 is 4.94 eV, and without phonons nothing is absorbed between the two.", "The transition across r²SCAN+U+rVV10's least direct gap, at Γ, is weak: its Kane energy 2|p|²/m is 0.06 eV, as a mean over polarisations (0.17 along a, 0.00 along b and 0.00 along c). The first transition at that point whose mean Kane energy is 1 eV or more lies 2.85 eV higher.", "Direct absorption that is under 1 per μm, but can still matter in a thick piece, begins at the least direct gap of 4.99 eV.", "The polarisations' onsets lie close together: their spread, from where one reaches 1 per μm to where all do, is 0.06 eV.", "Up to 12 eV, the mean ε₂, smoothed by 0.1 eV, has a peak of 1.9 at 9.7 eV."]}, "run_times": {"this_property": ["HSE06 single point with band energies (28 atoms, 24 k-points, bands at 4 k-points, spin-polarised): 56 s on 16 vCPUs (AMD EPYC).", "r²SCAN+U+rVV10 single point with independent-particle optics, 2 runs (28 atoms, 180 k-points, spin-polarised): 72 s (1 k-point for the optics, 51 empty bands) and 14 min (73 empty bands, k·p interpolation between the k-points) on 16 vCPUs (AMD EPYC).", "Together these used 4.2 vCPU-hours."]}}